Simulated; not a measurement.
{"formula": "CsCoAmSe3", "space_group": "Cmcm", "property": "relaxed structure and formation energy", "method": {"name": "r²SCAN+rVV10", "program": "dft", "known_error": "On compounds of Pa to Cm in our tests, with or without rVV10, it missed over 50 measured formation enthalpies by 0.07 to 0.08 eV per atom and 147 volumes by 2.2% on average."}, "notes": ["DFT took every step of the relaxation. No distortion of lower symmetry was looked for, except any that an order of spins or orbitals brings, so the crystal may be unstable against one.", "The values with spin–orbit coupling rest on a further run, with no atom moved and the spins started along c. All the others leave it out. With Pa to Cm we haven't tested the coupling's effect on the formation energy against measurement, and it can differ much between functionals and between programs.", "The hull is built from a list of measured and predicted phases of these elements, in the same method. Most of those were relaxed by a learned potential and then loosely by DFT, which in a few left the potential's cell as it was.", "In our tests the cohesive energies of 22 transition metals missed by 0.4 eV per atom on average, and a compound carries its elements' errors in proportion.", "In our tests the cohesive energies of Th to Cm missed by up to 1 eV per atom.", "The density takes Am's mass number as 243.", "The states at the Fermi level are averaged over about 0.1 eV.", "A label such as Se1 counts that element's sites, in the structure's order.", "Our list of phases has no other structure of this formula, so none was compared.", "Nearly all the compounds of Am from which the hull is built are copies of like elements' compounds, so a missing competing phase is likelier than usual.", "A partly filled 5f shell has several states in r²SCAN, and a calculation can end in one that is up to 0.1 eV per atom above the lowest, with another gap and another ranking of the magnetic orders. In our tests against measurement, r²SCAN bound trivalent americium too weakly, by about 0.8 eV for each Am atom, and tetravalent by 0.4. So it can make americium divalent where it really isn't.", "The moments on americium are the spins alone, without the orbital moment. In trivalent americium, the usual kind, the orbital moment cancels the spin, so americium may really have no moment.", "Americium has no stable isotope, so this crystal is radioactive.", "r²SCAN puts the filled 5f levels of americium too high and the empty ones too low, which can close a gap.", "Without a U, r²SCAN+rVV10 can turn an insulating sulfide or selenide with moments into a metal, as r²SCAN did GaV₄S₈ in our tests, though most such metals had no gap in HSE06 either.", "r²SCAN+rVV10 can give a metal moments that are too large, or that the real one lacks, and can choose the wrong order."], "caution": "Some of these results are doubtful; see the notes after them.", "values": {"formation_energy_eV_per_atom": -1.296, "energy_above_hull_meV_per_atom": 0, "cohesive_energy_eV_per_atom": 4.05, "band_gap_eV": 0.0, "states_at_fermi_level_per_eV_per_atom": 0.41, "unenhanced_sommerfeld_coefficient_mJ_per_K2_per_mol_of_atoms": 0.98, "density_g_per_cm3": 6.24, "volume_Å3_per_atom": 29.82, "magnetic_order": "antiferromagnetic", "kind_of_order_is_decided_in_this_method": false, "net_moment_μB_per_formula_unit": 0.0, "formation_energy_with_spin_orbit_eV_per_atom": -1.317, "band_gap_with_spin_orbit_eV": 0.0, "states_at_fermi_level_with_spin_orbit_per_eV_per_atom": 0.52, "dimensions_of_bonding": 3, "is_polar": false, "nearest_neighbours_Å": {"Co–Se": 2.41, "Am–Se": 2.87, "Cs–Se": 3.56}, "neighbours": {"Cs": "8 Se (2 at 3.56, 4 at 3.67 and 2 at 3.95 Å)", "Co": "4 Se (2 at 2.41 and 2 at 2.51 Å) [CoSe₄ tetrahedron, angles 108 to 114°]", "Am": "6 Se (2 at 2.87 and 4 at 2.88 Å) [AmSe₆ octahedron]", "Se1": "2 Co at 2.51 Å (112° apart), 2 Am at 2.87 Å and 2 Cs at 3.56 Å", "Se2": "1 Co at 2.41 Å, 2 Am at 2.88 Å and 3 Cs (2 at 3.67 and 1 at 3.95 Å)"}, "shortest_distances_of_other_pairs_Å": {"Co–Am": 3.48}, "lowest_mixture_of_other_formulas": [{"formula": "Cs2Co3Se4", "space_group": "Ibam", "share_of_atoms": 0.45, "formation_energy_eV_per_atom": -0.745, "structure_is_by_analogy": true}, {"formula": "CsAmSe2", "space_group": "P6_3/mmc", "share_of_atoms": 0.267, "formation_energy_eV_per_atom": -1.771, "structure_is_by_analogy": true}, {"formula": "Am3Se4", "space_group": "I-43d", "share_of_atoms": 0.233, "formation_energy_eV_per_atom": -2.002, "structure_is_by_analogy": true}, {"formula": "CoSe2", "space_group": "Pnnm", "share_of_atoms": 0.05, "formation_energy_eV_per_atom": -0.363, "structure_is_from": "the Materials Project"}], "energy_above_that_mixture_meV_per_atom": -3}, "structure": {"cell": {"a": 4.152, "b": 15.706, "c": 10.975}, "sites": [["Cs", "4c", 0, 0.2616, 0.25], ["Co", "4c", 0, 0.5353, 0.25], ["Am", "4a", 0, 0, 0], ["Se", "4c", 0, 0.946, 0.25], ["Se", "8f", 0, 0.3818, 0.5658]], "relaxed_in": "r²SCAN+rVV10", "before_relaxation": {"source": "a guess, made by putting other elements into another crystal's structure, with its cell estimated from like compounds, by learned potentials and a fit to DFT's volumes", "space_group": "Cmcm", "cell": {"a": 4.181, "b": 15.851, "c": 11.237}, "sites": [["Cs", "4c", 0, 0.2579, 0.25], ["Co", "4c", 0, 0.5348, 0.25], ["Am", "4a", 0, 0, 0], ["Se", "4c", 0, 0.9494, 0.25], ["Se", "8f", 0, 0.3834, 0.5754]]}}, "notes_on_the_results": {"notes": ["Through its 4 Se, Co shares edges with 4 Am, and corners with 2 Co (Co–Se–Co 112°). Through its 6 Se, Am shares edges with 4 Co and 2 Am, and corners with 2 Am (Am–Se–Am 146°). That count leaves out Cs.", "The formation energy is relative to bcc Cs, ferromagnetic fcc Co (lower in r²SCAN+rVV10 than its usual form), double hcp Am (antiferromagnetic in r²SCAN+rVV10, unlike the real metal) and trigonal Se.", "The relaxed crystal is itself among the listed phases, one built by analogy with a form of CsYbCoSe₃.", "The magnetic order is undecided, since the lowest states are too close to rank with confidence."]}, "run_times": {"relaxation_and_ground_state": ["r²SCAN+rVV10 single point (12 atoms, 24 k-points, spin-polarised): 2.1 min on 4 vCPUs (Intel Xeon).", "r²SCAN+rVV10 single point, 16 runs (spin-polarised): from 17 s (12 atoms, 120 k-points, light settings) to 8.0 min (24 atoms, 144 k-points) on 16 vCPUs, summing to 34 min.", "r²SCAN+rVV10 relaxation, 3 runs (spin-polarised): from 4.6 min (12 atoms, 120 k-points, 7 steps) to 9.9 min (24 atoms, 60 k-points, 6 steps) on 16 vCPUs (Intel Xeon), summing to 21 min.", "r²SCAN+rVV10 single point with band energies (24 atoms, 144 k-points, bands at 84 k-points, spin-polarised): 13 min on 16 vCPUs (Intel Xeon).", "r²SCAN+rVV10 single point with density of states (24 atoms, 32 k-points, 256-point k-mesh for the density of states, spin-polarised): 4.5 min on 16 vCPUs (Intel Xeon).", "r²SCAN+rVV10+SOC single point with density of states (24 atoms, 32 k-points, 256-point k-mesh for the density of states): 49 min on 16 vCPUs (Intel Xeon).", "Together these used 32 vCPU-hours."]}}